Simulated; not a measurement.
{"formula": "KMnFe2Br8", "space_group": "P1", "property": "relaxed structure and formation energy", "method": {"name": "r²SCAN+U+rVV10 (U = 1.7 eV on Mn and 2.5 eV on Fe)", "program": "dft", "known_error": "On oxides and halides with a U in our tests, it missed measured formation enthalpies by 0.03 eV per atom and volumes by 2% on average. Its competing phases and elements may have used any of our builds. Put on one zero, their energies agreed within 0.13 meV per atom in nine of ten, but about one magnetic run in fifty ended in another state."}, "notes": ["A learned potential took the relaxation's first steps, and DFT finished it. No distortion of lower symmetry was looked for, except any that an order of spins or orbitals brings, so the crystal may be unstable against one.", "The hull is built from a list of measured and predicted phases of these elements, in the same method. Most of those were relaxed by a learned potential and then loosely by DFT, which in a few left the potential's cell as it was.", "The energies of the metals with a U, and of O₂, F₂ and Cl₂, each have a shift that is fitted to measured formation enthalpies.", "A label such as Fe1 counts that element's sites, in the structure's order.", "The formation energy is relative to bcc K, Mn's fitted energy, Fe's fitted energy and solid Br₂.", "Our list of phases has no other structure of this formula, so none was compared.", "In our tests on five chlorides and bromides, the gap in r²SCAN with a U was up to 1.5 eV too narrow.", "r²SCAN+U+rVV10 can choose the wrong magnetic order, or give one to a crystal that really has none.", "With a U, an order of the d orbitals can distort a crystal far more than it really does."], "caution": "Some of these results are doubtful; see the notes after them.", "structure": {"cell": {"a": 6.505, "b": 6.53, "c": 9.369, "alpha": 84.19, "beta": 84.79, "gamma": 70.69}, "sites": [["K", "1a", 0, 0, 0], ["Mn", "1a", 0.0392, 0.9655, 0.4781], ["Fe", "1a", 0.4007, 0.328, 0.272], ["Fe", "1a", 0.6421, 0.5665, 0.7108], ["Br", "1a", 0.2539, 0.6953, 0.7103], ["Br", "1a", 0.275, 0.2051, 0.5088], ["Br", "1a", 0.2872, 0.7352, 0.2768], ["Br", "1a", 0.3719, 0.2361, 0.0354], ["Br", "1a", 0.7481, 0.6292, 0.9281], ["Br", "1a", 0.7536, 0.1816, 0.6985], ["Br", "1a", 0.7801, 0.715, 0.4984], ["Br", "1a", 0.8063, 0.2458, 0.288]], "relaxed_in": "r²SCAN+U+rVV10 (U = 1.7 eV on Mn and 2.5 eV on Fe)", "before_relaxation": {"source": "a calculated one from the Alexandria database", "space_group": "C2/m", "cell": {"a": 11.122, "b": 7.648, "c": 9.643, "beta": 95.11}, "sites": [["K", "2a", 0, 0, 0], ["Mn", "2c", 0, 0, 0.5], ["Fe", "4i", 0.3771, 0, 0.7131], ["Br", "4i", 0.2416, 0, 0.5059], ["Br", "4i", 0.2999, 0, 0.9316], ["Br", "8j", 0.0108, 0.2464, 0.7066]]}}, "values": {"formation_energy_eV_per_atom": -1.019, "energy_above_hull_meV_per_atom": 69, "band_gap_eV": 0.92, "gap_is_direct": true, "least_direct_gap_eV": 0.92, "density_g_per_cm3": 3.76, "volume_Å3_per_atom": 31.08, "magnetic_order": "ferrimagnetic", "kind_of_order_is_decided_in_this_method": false, "net_moment_μB_per_formula_unit": 4.0, "dimensions_of_bonding": 3, "is_polar": true, "nearest_neighbours_Å": {"Fe–Br": 2.32, "Mn–Br": 2.58, "K–Br": 3.22}, "neighbours": {"K": "8 Br at 3.22 to 3.90 Å", "Mn": "6 Br at 2.58 to 2.82 Å [MnBr₆ octahedron, angles 83 to 98°]", "Fe1": "4 Br at 2.39 to 2.53 Å [FeBr₄, with angles of 98 to 132°]", "Fe2": "4 Br at 2.32 to 2.39 Å [FeBr₄ tetrahedron, angles 107 to 118°]", "Br1, Br3, Br6 and Br8": "1 Fe at 2.38 to 2.53 Å, 1 Mn at 2.61 to 2.82 Å (Fe–Br–Mn 121 to 126°) and 1 K at 3.22 to 3.49 Å", "Br2 and Br7": "1 Fe at 2.36 to 2.45 Å and 1 Mn at 2.58 to 2.69 Å (Fe–Br–Mn 109 to 127°)", "Br4": "1 Fe at 2.39 Å and 2 K at 3.33 and 3.86 Å", "Br5": "1 Fe at 2.32 Å and 2 K at 3.49 and 3.90 Å"}, "lowest_mixture_of_other_formulas": [{"formula": "KFeBr4", "space_group": "Pnna", "share_of_atoms": 0.5, "formation_energy_eV_per_atom": -1.126, "structure_is_by_analogy": true}, {"formula": "FeBr2", "space_group": "P-3m1", "share_of_atoms": 0.25, "formation_energy_eV_per_atom": -0.838, "structure_is_from": "the Materials Project"}, {"formula": "MnBr2", "space_group": "P-3m1", "share_of_atoms": 0.25, "formation_energy_eV_per_atom": -1.259, "structure_is_from": "the Materials Project"}], "energy_above_that_mixture_meV_per_atom": 69}, "notes_on_the_results": {"notes": ["The crystal's relaxation began in space group C2/m with 12 atoms in the primitive cell, and didn't keep that symmetry.", "Through its 6 Br, Mn shares corners with 6 Fe. Through its 4 Br, each Fe shares corners with 3 Mn. That count leaves out K.", "The magnetic order is undecided, since the lowest states are too close to rank with confidence.", "Occupations of the d shells' natural orbitals, out of 1 for each spin, with U = 2.5 eV on Fe and 1.7 eV on Mn: Mn, majority 1.00 × 3, 0.99 × 2 and minority 0.11, 0.10, 0.03 × 2, 0.02; Fe2, majority 1.00 × 5 and minority 0.27, 0.26, 0.25, 0.14, 0.12; Fe1, majority 1.00 × 4, 0.99 and minority 0.99, 0.13, 0.09, 0.06, 0.05.", "The electrons with a U may settle in several states, and this is the lowest that a search found in this cell. The orbitals with a U have less symmetry than the starting structure, and the atoms were free to follow.", "The band gap is direct, at the zone-boundary point k = (0, 0.5, 0.5). Both edges of the gap belong to the minority spin. The conduction bands are as low at the zone-boundary point k = (0, 0.5, 0), to within 0.01 eV. Here k is in the reciprocal axes of the conventional cell."]}, "run_times": {"relaxation_and_ground_state": ["The learned potential PET-OMat, first guess at the structure, which DFT may not use (12 atoms): 9 s on 4 vCPUs (Intel Xeon).", "r²SCAN+U+rVV10 single point, 7 runs (12 atoms, spin-polarised): from 37 s (18 k-points, light settings) to 80 s (30 k-points) on 4 vCPUs (Intel Xeon), summing to 5.7 min.", "r²SCAN+U+rVV10 single point, 64 runs (spin-polarised): from 6 s (12 atoms, 75 k-points, light settings) to 72 s (24 atoms, 64 k-points, light settings) on 16 vCPUs, summing to 26 min.", "r²SCAN+U+rVV10 search for the lowest filling of the orbitals, 3 runs (12 atoms, spin-polarised, light settings): from 82 s (8 k-points) to 13 min (9 k-points) on 4 vCPUs (Intel Xeon), summing to 23 min.", "r²SCAN+U+rVV10 relaxation, 8 runs (spin-polarised): from 17 s (12 atoms, 100 k-points, 6 steps) to 3.2 min (12 atoms, 64 k-points, 10 steps) on 16 vCPUs, summing to 10 min.", "r²SCAN+U+rVV10 single point with band energies, 2 runs (12 atoms, 100 k-points, spin-polarised): 29 s (bands at 197 k-points) and 61 s (bands at 46 k-points) on 16 vCPUs.", "Together these used 12 vCPU-hours."]}}